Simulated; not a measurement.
{"formula": "Ir2B3", "space_group": "P6_3/mmc", "property": "relaxed structure and formation energy", "method": {"name": "r²SCAN", "program": "our DFT code", "known_error": "On alloys and other crystals with few anions or none in our tests, it missed measured formation enthalpies by 0.05 eV per atom and volumes by 1.5% on average. Its competing phases and elements may have used one too. Put on one zero, their energies agreed within 0.13 meV per atom in nine of ten, but about one magnetic run in fifty ended in another state."}, "notes": ["A learned potential took the relaxation's first steps, and DFT finished it. No distortion of lower symmetry was looked for, except any that an order of spins or orbitals brings, so the crystal may be unstable against one.", "The values with spin–orbit coupling rest on a further run, with no atom moved. All the others leave it out. In our tests on six compounds, our DFT code and VASP differed by 0.01 eV per atom on average in the coupling's effect on the formation energy.", "The hull is built from a list of measured and predicted phases of these elements, in the same method. Most of those were relaxed by a learned potential and then loosely by DFT, which in a few left the potential's cell as it was.", "In our tests the cohesive energies of 22 transition metals missed by 0.4 eV per atom on average, and a compound carries its elements' errors in proportion.", "The states at the Fermi level are averaged over about 0.1 eV.", "A label such as B1 counts that element's sites, in the structure's order.", "The formation energy is relative to fcc Ir and α-rhombohedral B."], "values": {"formation_energy_eV_per_atom": -0.151, "energy_above_hull_meV_per_atom": 64, "cohesive_energy_eV_per_atom": 6.71, "band_gap_eV": 0.0, "states_at_fermi_level_per_eV_per_atom": 0.21, "unenhanced_sommerfeld_coefficient_mJ_per_K2_per_mol_of_atoms": 0.5, "density_g_per_cm3": 13.63, "volume_Å3_per_atom": 10.15, "magnetic_order": "none", "formation_energy_with_spin_orbit_eV_per_atom": -0.135, "band_gap_with_spin_orbit_eV": 0.0, "states_at_fermi_level_with_spin_orbit_per_eV_per_atom": 0.21, "dimensions_of_bonding": 3, "is_polar": false, "nearest_neighbours_Å": {"B–B": 2.03, "Ir–B": 2.16}, "neighbours": {"Ir": "7 B (4 at 2.16 and 3 at 2.24 Å) and 7 Ir (1 at 2.69 and 6 at 3.11 Å)", "B1": "6 Ir at 2.24 Å", "B2": "3 B at 2.03 Å and 4 Ir at 2.16 Å"}, "lowest_mixture_of_other_formulas": [{"formula": "Ir4B5", "space_group": "P2_1/m", "share_of_atoms": 0.9, "formation_energy_eV_per_atom": -0.238, "structure_is_from": "our own calculations"}, {"formula": "B", "share_of_atoms": 0.1}], "energy_above_that_mixture_meV_per_atom": 64}, "structure": {"cell": {"a": 3.111, "c": 12.115}, "sites": [["Ir", "4f", "1/3", "2/3", 0.6389], ["B", "2c", "1/3", "2/3", 0.25], ["B", "4f", "1/3", "2/3", 0.0392]], "relaxed_in": "r²SCAN", "before_relaxation": {"source": "a calculated one from the Alexandria database", "space_group": "P6_3/mmc", "cell": {"a": 3.132, "c": 12.173}, "sites": [["Ir", "4f", "1/3", "2/3", 0.6388], ["B", "2c", "1/3", "2/3", 0.25], ["B", "4f", "1/3", "2/3", 0.0395]]}}, "notes_on_the_results": {"notes": ["Another structure of this formula, one from the Materials Project in space group C2/m, lies 41 meV per atom above the crystal.", "The relaxed crystal is itself among the listed phases, one from Alexandria.", "No lower state came from starting with parallel spins."]}, "run_times": {"relaxation_and_ground_state": ["The learned potential PET-MAD, first guess at the structure, which DFT may not use (10 atoms): 13 s on 4 vCPUs (AMD EPYC).", "Our DFT code, r²SCAN single point, 5 runs (10 atoms): from 6 s (363 k-points, light settings) to 11 s (1,024 k-points) on 4 vCPUs (AMD EPYC), summing to 41 s.", "Our DFT code, r²SCAN relaxation (10 atoms, 432 k-points, 7 steps): 12 s on 4 vCPUs (AMD EPYC).", "Our DFT code, r²SCAN single point with band energies (10 atoms, 676 k-points, bands at 204 k-points): 7 s on 16 vCPUs (AMD EPYC).", "Our DFT code, r²SCAN single point with density of states (10 atoms, 300 k-points, 2,400-point k-mesh for the density of states): 11 s on 4 vCPUs (AMD EPYC).", "Our DFT code, r²SCAN+SOC single point with density of states (10 atoms, 300 k-points, 2,400-point k-mesh for the density of states): 13 s on 16 vCPUs (AMD EPYC).", "Together these used 10 vCPU-minutes."]}}